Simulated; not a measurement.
{"formula": "NiZrSnS3", "space_group": "P2_1/m", "property": "one free layer's structure and bands, and the energy to peel it off the crystal", "method": {"name": "r²SCAN+rVV10, with HSE06 for the gap that is marked so", "program": "dft", "known_error": "In our tests its exfoliation energies lay within the wide scatter of measurements for three crystals and 35% under the one measurement for a fourth, the gaps of 11 monolayers were on average a fifth narrower than tunnelling spectra give on a substrate (which itself narrows them), and the ionisation energies of three dichalcogenides were within 0.15 eV of the usual values on a substrate, so that with the narrow gaps their affinities came out 0.4 to 0.6 eV too large, while wide-gap BN's ionisation energy was 1.5 eV too small. Those tests were all without HSE06."}, "notes": ["X lies along the layer's a, and Y along its b.", "The layer's other figures leave out spin–orbit coupling.", "The layer was relaxed with about 14 Å of vacuum between its images, keeping its symmetry, and wasn't tested for distortions or unstable vibrations. Its cell is converged to about 0.3% by its stress, with any steps made between relaxations in fixed cells.", "The space group and the ground state are the bulk crystal's, as are the sizes of the errors in the later notes, though their warnings about the method hold for the layer too."], "caution": "Some of these results are doubtful; see the notes after them.", "structure": {"free_layer": {"layer_group_in_its_standard_setting": "p2_1/m11", "cell": {"a": 3.64, "b": 10.06, "gamma": 90.0}, "columns": ["element", "x", "y", "height_Å"], "atoms": [["Ni", 0.25, 0.9075, -0.455], ["Ni", 0.75, 0.0925, 0.455], ["Zr", 0.75, 0.6608, -0.157], ["Zr", 0.25, 0.3392, 0.157], ["Sn", 0.75, 0.959, -2.388], ["Sn", 0.25, 0.041, 2.388], ["S", 0.25, 0.735, -1.852], ["S", 0.75, 0.4317, -1.358], ["S", 0.25, 0.1242, -1.16], ["S", 0.75, 0.8758, 1.16], ["S", 0.25, 0.5683, 1.358], ["S", 0.75, 0.265, 1.852]], "relaxed_in": "r²SCAN+rVV10"}, "bulk_crystal": {"cell": {"a": 7.472, "b": 3.654, "c": 9.31, "beta": 107.64}, "sites": [["Ni", "2e", 0.0533, 0.25, 0.1173], ["Zr", "2e", 0.6854, 0.25, 0.6567], ["Sn", "2e", 0.2047, 0.25, 0.8309], ["S", "2e", 0.0796, 0.25, 0.3615], ["S", "2e", 0.5634, 0.25, 0.3606], ["S", "2e", 0.7634, 0.25, 0.9384]], "relaxed_in": "r²SCAN+rVV10", "starting_structure": "a calculated one from the Alexandria database"}}, "values": {"exfoliation_energy_meV_per_Å2": 26.4, "exfoliation_energy_meV_per_atom": 81, "layer_band_gap_eV": 0.55, "layer_gap_is_direct": null, "layer_least_direct_gap_eV": 0.58, "layer_least_direct_gap_at": "a point 0.3 of the way from Γ to Y", "layer_band_gap_hse06_eV": 1.04, "layer_band_gap_with_spin_orbit_eV": 0.55, "layer_ionisation_energy_eV": 4.75, "layer_electron_affinity_eV": 4.19, "layer_magnetic_order": "none", "layer_thickness_between_outermost_nuclei_Å": 4.78, "layer_strain_when_freed_percent": {"least": -0.4, "greatest": 0.4}, "layer_spacing_in_the_crystal_Å": 6.62, "shortest_contact_between_layers_Å": 3.38}, "ground_state": {"method": "r²SCAN+rVV10", "program": "dft", "energy_above_hull_meV_per_atom": 103, "magnetic_order": "none"}, "notes_on_the_results": {"notes": ["The layer's gap comes out indirect, with its valence top at Γ and its conduction bottom at a point 0.5 of the way from Γ to Y, but by under 0.1 eV, too little for the method to settle.", "In HSE06, by the DFT code, at the same positions and without spin–orbit coupling, the layer's gap is 1.04 eV, direct or nearly so. The crystal's gap in HSE06 is 0.76 eV.", "In the DFT code's r²SCAN+rVV10, the layer's gap is 0.55 eV with spin–orbit coupling and 0.55 eV without.", "The shortest contact between the crystal's layers is Sn–S, which may be partly a chemical bond, unlike those in the van der Waals crystals of our tests.", "The remaining notes are on the crystal's structure and ground state.", "In r²SCAN+rVV10, a gap as narrow as this crystal's is often half the real one, or less."]}, "run_times": {"this_property": ["r²SCAN+rVV10 single point, 7 runs (12 atoms, 162 k-points): 7 to 14 s each on 16 vCPUs, summing to 69 s.", "r²SCAN+rVV10 single point, 3 runs (12 atoms, cell with vacuum): from 14 s (20 k-points) to 34 s (27 k-points) on 4 vCPUs (Intel Xeon), summing to 75 s.", "r²SCAN+rVV10 relaxation in a fixed cell, 4 runs (12 atoms, 27 k-points, cell with vacuum): from 9 s (5 steps) to 14 s (6 steps) on 16 vCPUs, summing to 45 s.", "r²SCAN+rVV10 single point with band energies, 6 runs (12 atoms, 27 k-points, cell with vacuum): from 10 s (bands at 26 k-points) to 19 s (bands at 57 k-points) on 16 vCPUs (Intel Xeon), summing to 91 s.", "HSE06 single point with band energies (12 atoms, 18 k-points, bands at 5 k-points, cell with vacuum): 40 s on 32 vCPUs (Intel Xeon).", "HSE06 single point with band energies (12 atoms, 70 k-points, bands at 5 k-points): 35 s on 16 vCPUs (Intel Xeon).", "HSE06 single point (12 atoms, 18 k-points, cell with vacuum): 20 s on 32 vCPUs (Intel Xeon).", "HSE06 single point (12 atoms, 70 k-points): 26 s on 16 vCPUs (Intel Xeon).", "r²SCAN+rVV10+SOC single point with band energies (12 atoms, 20 k-points, bands at 15 k-points, cell with vacuum): 25 s on 16 vCPUs (Intel Xeon).", "Together these used 1.9 vCPU-hours."]}}